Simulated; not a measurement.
{"formula": "C16H36Cu2F12N6O4P2", "space_group": "P-1", "property": "magnetic ground state among collinear orders", "method": {"name": "r²SCAN+rVV10", "program": "dft", "known_error": "On insulators without a U in our tests, it told rightly whether a magnet has a net moment or is an antiferromagnet in 124 of 135, missed measured ordered moments by 0.4 μB on average, and gave an order to 9 of 22 that really have none. Its competing phases and elements may have used any of our builds. Put on one zero, their energies agreed within 0.13 meV per atom in nine of ten, but about one magnetic run in fifty ended in another state."}, "notes": ["The moments are spins alone, and a site's is that within a sphere whose radius is about 0.4 of its atom's shortest bond.", "A label such as N3 counts that element's sites, in the structure's order.", "r²SCAN binds monovalent Cu in oxides too weakly against divalent Cu and the metal, by about 0.1 eV for each Cu atom in our test against measurement. So it makes Cu₂O unstable against CuO and Cu, though the real one is stable.", "Without a U, the gap in r²SCAN+rVV10 of a compound with moments on an open d shell can be several times too narrow."], "caution": "Some of these results are doubtful; see the notes after them.", "values": {"magnetic_order": "antiferromagnetic", "kind_of_order_is_decided_in_this_method": false, "net_moment_μB_per_formula_unit": 0.0, "site_moments_μB": {"N3": [0.04, -0.04], "N2": [0.03, -0.03], "N1": [0.04, -0.04], "Cu": [0.62, -0.62], "O2": [0.05, -0.05]}, "list_of_orders": [{"order": "the ground state's order (spins opposed in none of the Cu–Cu pairs at 3.11 Å, none at 6.30 Å and half at 8.90 Å)", "energy_meV_per_magnetic_atom": -0.4}, {"order": "spins opposed in none of the Cu–Cu pairs at 3.11 Å, none at 6.30 Å and all at 8.90 Å", "energy_meV_per_magnetic_atom": 0.0}, {"order": "spins opposed in none of the Cu–Cu pairs at 3.11 Å, all at 6.30 Å and none at 8.90 Å", "energy_meV_per_magnetic_atom": 0.0}, {"order": "parallel spins", "energy_meV_per_magnetic_atom": 0}, {"order": "spins opposed in all of the Cu–Cu pairs at 3.11 Å, none at 6.30 Å and none at 8.90 Å", "energy_meV_per_magnetic_atom": 0.2}]}, "structure": {"cell": {"a": 8.963, "b": 9.118, "c": 9.236, "alpha": 85.76, "beta": 63.74, "gamma": 86.43}, "sites": [["N", "2i", 0.1169, 0.1748, 0.1451], ["N", "2i", 0.1772, 0.6668, 0.7366], ["N", "2i", 0.23, 0.2998, 0.8372], ["H", "2i", 0.0092, 0.0238, 0.3498], ["H", "2i", 0.0804, 0.7189, 0.5692], ["H", "2i", 0.0884, 0.9587, 0.7798], ["H", "2i", 0.1423, 0.4716, 0.6499], ["H", "2i", 0.1578, 0.0215, 0.9731], ["H", "2i", 0.1797, 0.5072, 0.3165], ["H", "2i", 0.1837, 0.2194, 0.195], ["H", "2i", 0.1844, 0.2485, 0.7712], ["H", "2i", 0.2579, 0.8197, 0.5322], ["H", "2i", 0.2682, 0.7088, 0.7575], ["H", "2i", 0.2903, 0.6734, 0.2665], ["H", "2i", 0.307, 0.0073, 0.0492], ["H", "2i", 0.3341, 0.5522, 0.5329], ["H", "2i", 0.3569, 0.5257, 0.132], ["H", "2i", 0.363, 0.486, 0.8156], ["H", "2i", 0.4105, 0.2544, 0.9207], ["H", "2i", 0.4253, 0.1358, 0.771], ["H", "2i", 0.4435, 0.3796, 0.644], ["Cu", "2i", 0.0248, 0.3355, 0.0461], ["C", "2i", 0.0276, 0.8976, 0.7247], ["C", "2i", 0.1423, 0.6513, 0.1406], ["C", "2i", 0.1422, 0.7759, 0.6266], ["C", "2i", 0.2319, 0.0853, 0.0113], ["C", "2i", 0.2435, 0.5266, 0.6572], ["C", "2i", 0.2497, 0.5867, 0.2185], ["C", "2i", 0.3287, 0.4247, 0.7384], ["C", "2i", 0.3388, 0.1923, 0.8778], ["P", "2i", 0.3869, 0.1806, 0.3557], ["O", "2i", 0.093, 0.7811, 0.1536], ["O", "2i", 0.1048, 0.5605, 0.0602], ["F", "2i", 0.1977, 0.2486, 0.4217], ["F", "2i", 0.3273, 0.0288, 0.3228], ["F", "2i", 0.3503, 0.121, 0.5359], ["F", "2i", 0.4234, 0.8835, 0.713], ["F", "2i", 0.4236, 0.2436, 0.1739], ["F", "2i", 0.4468, 0.3348, 0.3862]], "relaxed_in": "r²SCAN+rVV10", "starting_structure": "a measured one from the Crystallography Open Database"}, "ground_state": {"method": "r²SCAN+rVV10", "program": "dft", "energy_above_hull_meV_per_atom": 154}, "notes_on_the_results": {"notes": ["The formula unit of a net moment is C8H18CuF6N3O2P.", "By their coarse meshes of k-points, the list's energies can be several meV off.", "The lowest orders that were compared lie within 1 meV per magnetic atom of each other, so in this method the crystal would order only below about 10 K, if at all, unless other pairs of spins couple more strongly.", "Its volume ends 9% smaller than in the measured structure from which it began. The calculation leaves out thermal and zero-point expansion.", "The crystal's relaxation began in space group C2 with 78 atoms in the primitive cell, and didn't keep that symmetry.", "The magnetic order is undecided, since the lowest states are too close to rank with confidence. One of them has a net moment of 1.0 μB per formula unit, and the values are for another. Spins are parallel out to 8.87 Å, and opposed in all of the Cu–Cu pairs at 8.93 Å and in none at 8.96 Å.", "This is the lowest state found from 19 collinear starts. The list's distances and energies, per Cu, are from rougher runs with fewer k-points, on one structure from earlier in the search, far from the final one. With the two compared states relaxed and with the full k-points, this state lies 0.2 meV per Cu below parallel spins. The gap depends on the order: in r²SCAN+rVV10 and on the same k-points, another state, with a net moment of 1.0 μB per formula unit, has a gap that is 0.08 eV narrower. The list leaves out further states, from +0.2 up.", "Parallel spins gain 7.9 meV per Cu by a distortion that changes the crystal's symmetry, to which an opposed order led, and the comparison allows for that."]}}